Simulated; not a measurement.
{"formula": "VCo2Ir", "space_group": "P4/mmm", "property": "magnetic moments under pressure", "method": {"name": "r²SCAN, from cells of slightly less and more volume with the shape and atoms relaxed, at 0 K", "program": "dft", "known_error": "In our tests of r²SCAN on three strongly magnetic metals, the net moment's fall with pressure was within 12% of the measured one in two of them, but three times too small in YFe₂, and in 29 crystals whose d ln m/d ln V was 1 or more, another meta-GGA found no magnetic order in half, and typically differed by a factor of two in the rest."}, "notes": ["The values leave out spin–orbit coupling.", "The remaining notes are on the crystal's structure and ground state.", "r²SCAN puts the magnetic metals Cr, Fe and Co too low in energy beside many of their compounds, so one that has been made can seem unstable, most of all where that element is among its competing phases.", "r²SCAN can give a metal moments that are too large, or that the real one lacks, and can choose the wrong order."], "structure": {"cell": {"a": 3.624, "c": 3.666}, "sites": [["V", "1a", 0, 0, 0], ["Co", "2e", 0, 0.5, 0.5], ["Ir", "1c", 0.5, 0.5, 0]], "relaxed_in": "r²SCAN", "starting_structure": "a calculated one from the Alexandria database"}, "values": {"log_moment_slope_with_log_volume": 3.12, "hydrostatic_bulk_modulus_GPa": 227}, "ground_state": {"method": "r²SCAN", "program": "dft", "energy_above_hull_meV_per_atom": 79, "magnetic_order": "ferrimagnetic"}, "notes_on_the_results": {"notes": ["With 2% less and more volume (steps of 0.02 in ln V), and the shape and atoms relaxed, in the same magnetic order, the pressure changes by +4.81 and −4.29 GPa, which is a bulk modulus of 227 GPa. Each 1% of volume changes a by 0.26% and c by 0.48%.", "The integral of the spin density's size, which is 1.10 μB per atom, changes by −6.30% when squeezed and by +6.19% when stretched, so d ln m/d ln V is 3.12. The net moment changes by −0.049 and +0.040 μB per formula unit."]}, "run_times": {"this_property": ["r²SCAN relaxation in a fixed cell, 7 runs (4 atoms, 4,312 k-points, spin-polarised, 1 step): 9 to 14 s each on 16 vCPUs (AMD EPYC), summing to 83 s."]}}